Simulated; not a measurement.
{"formula": "Y2CSe", "space_group": "P6_3/mmc", "property": "spin–orbit splittings at the band edges", "method": {"name": "r²SCAN with spin–orbit coupling", "program": "dft", "known_error": "In our tests on 11 semiconductors with no atom heavier than tellurium, r²SCAN's split-off energies were typically 5% under the measured ones (in Carrier and Wei, arXiv:cond-mat/0403409), while its gaps are usually too narrow, and its spin splittings have had only one test against measurement (Sakano et al., arXiv:1205.3005)."}, "notes": ["The bands, and so the gap, were made self-consistent with spin–orbit coupling, with no atom moved.", "The crystal has an inversion, which with time reversal keeps every level twofold, so no band's spins are split."], "caution": "The crystal's structure or ground state is in some doubt; see the notes after the results.", "structure": {"cell": {"a": 3.766, "c": 13.25}, "sites": [["Y", "4f", "1/3", "2/3", 0.6003], ["C", "2a", 0, 0, 0], ["Se", "2c", "1/3", "2/3", 0.25]], "relaxed_in": "r²SCAN", "starting_structure": "a calculated one from the Open Quantum Materials Database"}, "values": {"r²SCAN_gap_without_the_coupling_eV": 0.22, "r²SCAN_gap_with_the_coupling_eV": 0.14, "valence_top_at": "Γ", "conduction_bottom_at": "M", "valence_spin_splitting_meV": 0, "valence_spin_splitting_coefficient_α_eV_Å": 0, "conduction_spin_splitting_meV": 0, "conduction_spin_splitting_coefficient_α_eV_Å": 0}, "ground_state": {"method": "r²SCAN", "program": "dft", "energy_above_hull_meV_per_atom": 12, "magnetic_order": "none"}, "notes_on_the_results": {"notes": ["Without the coupling, neither edge is a threefold level that lies clear of the other bands, so no split-off energy is given.", "The remaining notes are on the crystal's structure and ground state.", "The crystal lies 12 meV per atom above another structure of this formula, one from Alexandria in space group R-3m.", "In r²SCAN, a gap as narrow as this crystal's is often half the real one, or less."]}, "run_times": {"this_property": ["r²SCAN+SOC single point with band energies (8 atoms, 98 k-points, with a search for the band edges over many further k-points): 9 s on 16 vCPUs (AMD EPYC)."]}}